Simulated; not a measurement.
{"formula": "Cu2CdSiTeS3", "space_group": "Cm", "property": "second-order optical susceptibility", "method": {"name": "r²SCAN perturbation theory to third order, for the electrons at low frequency with the ions held", "program": "The DFT code, with our own scripts for the figures over directions", "known_error": "In our tests on CdTe, ZnGeP₂, GaAs and ZnO, whose gaps in r²SCAN are under 1.5 eV, the largest entries were 1.2, 1.2, 1.35 and 3.2 times those measured with infrared light (ZnO's by Zu et al., arXiv:2304.14532), and a smaller entry was far rougher."}, "notes": ["The response has local fields but no excitons, and keeps r²SCAN's own gap, which is about 1.0 eV on its k-mesh, though a mesh can miss the band edges.", "d is half of χ⁽²⁾, in Voigt's notation with x along a, y along b and z normal to both. Symmetry, and Kleinman's at low frequency, gives the entries that aren't listed, and all change sign in the inverted crystal.", "A powder's d is Kurtz and Perry's root mean square over orientations, which ignores phase matching. The largest d is a size, without its sign.", "Copper's filled 3d levels lie too high in r²SCAN, which often makes the gap far too narrow, so the electrons' response may be several times too large.", "The values leave out spin–orbit coupling.", "The remaining notes are on the crystal's structure and ground state.", "r²SCAN puts Cu's and Ag's filled d levels too high, so such a compound's gap is typically 0.6 to 1.1 eV too narrow, and can close."], "structure": {"cell": {"a": 7.997, "b": 7.938, "c": 6.551, "beta": 125.76}, "sites": [["Cu", "4b", 0, 0.2243, 0], ["Cd", "2a", 0.4897, 0, 0.4568], ["Si", "2a", 0.9613, 0, 0.4619], ["Te", "2a", 0.3454, 0, 0.7517], ["S", "2a", 0.8821, 0, 0.7249], ["S", "4b", 0.3495, 0.2834, 0.2149]], "relaxed_in": "r²SCAN", "starting_structure": "a calculated one from the Open Quantum Materials Database"}, "values": {"powder_d_pm_per_V": 27.3, "largest_d_with_pump_and_harmonic_polarised_alike_pm_per_V": 61.1, "light_polarised_for_that_d": "at θ = 50° from z and φ = 0° from x", "d_pm_per_V": {"d31": 30.2, "d11": 19.4, "d33": 18.3, "d13": 14.1, "d12": 5.27, "d32": 2.15}, "refractive_indices_for_light_polarised": {"along b": 2.733, "at θ = 42° from z and φ = 180° from x": 2.771, "at θ = 48° from z and φ = 0° from x": 2.841}, "miller_ratio_pm_per_V": 0.089}, "ground_state": {"method": "r²SCAN", "program": "dft", "energy_above_hull_meV_per_atom": 58, "magnetic_order": "none"}, "notes_on_the_results": {"notes": ["Miller's ratio is the powder's d over the cube of the mean linear susceptibility. The run bounds its own numerical error at 0.06 pm/V in an entry of d."]}, "run_times": {"this_property": ["r²SCAN DFPT Raman tensors and χ⁽²⁾ with their ground state (8 atoms, 4×4×4 k-mesh, 800-point k-mesh for the density and further k-points of its own for the field's response): 8.5 min on 16 vCPUs (AMD EPYC)."]}}